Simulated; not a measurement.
{"material": "amorphous Sc₀.₈Nb₀.₂O₁.₇ on GaN", "family": "amorphous insulators on GaN and silicon carbide", "design": {"channel": "GaN", "host": "Sc", "guest": "Nb", "share": 0.2, "nitrogen": 0}, "what": "one periodic stack of amorphous Sc₀.₈Nb₀.₂O₁.₇ and GaN(0001), with two interfaces", "formula": "Ga120Nb8Sc32H18N120O77", "method": "Quenched from the melt with the learned potential PET-MAD, and partly relaxed in r²SCAN with the channel's inner planes held. The barriers use this stack's line-up, HSE06 edges for the channel, and dielectric-dependent PBE0 edges for the vibrating glass. The channel is two mirrored halves, whose backs are capped with hydrogen and face each other across a gap.", "check_against_measurements": {"summary": "Barriers for holes were compared with 18 photoemission values from three groups, mostly of simple oxides on GaN. A change of insulator within one group's values was 0.63 eV off, against 1.03 eV for predicting no change, but among the metal oxides alone it was hardly better than predicting no change. Barriers for electrons failed the same check (1.6 eV off, no better than no change), and oxynitrides, the interface's own dipole and the other properties are unchecked.", "properties": {"barrier for holes": {"bar": "missed, with an error in a change of 0.63 eV, where 0.5 was allowed and predicting no change gives 1.03", "least_change_taken_as_resolved": "0.65 eV"}}, "failed": {"barrier for electrons": "an error in a change of 1.63 eV, against a bar of 0.50 and 1.60 for predicting no change"}}, "known_limit": "Against 12 measured cases on GaN and SiC, ten of this method's conduction edges were within about 0.8 eV, as often high as low. MgO's was about 3 eV too low, and that of an oxide of Al and Ti 1.5 eV too high. So a change in the barrier for electrons between insulators was no better than predicting none.", "caveats": ["By our own rule, a cell is partly crystallised if its cations' strongest Bragg peak is over half a perfect crystal's. Glassy ones have 0.15 to 0.4 of it, and some lie between.", "The hybrid's gaps of these glasses can miss those of real films by about 2 eV either way. Silica's is 9.9 eV against a measured 8.9 (Afanas'ev and Stesmans, 2000), and MgO's barriers on GaN are 2.3 eV for holes and 0.1 for electrons, against a measured 1.2 and 2.8 (Supardan and colleagues, 2019)."], "quench_ps": 13.8, "partly_crystallised": false, "strongest_bragg_peak_of_the_cations": 0.461, "barriers_ev": {"electrons": 1.357, "holes": 1.061}, "r2scan_gap_at_one_k_point_ev": 2.034, "largest_force_left_ev_angstrom": 0.099, "structure_from_learned_potential": {"lattice_angstrom": [[9.567, 5.524, 0.0], [-9.567, 5.524, 0.0], [0.0, 0.0, 49.658]], "sites_fractional": [["Ga", 0.0033, 0.4992, 0.5646], ["Ga", 0.171, 0.8366, 0.5649], ["Ga", 0.0029, 0.9989, 0.5644], ["Ga", 0.1711, 0.3355, 0.565], ["Ga", 0.3385, 0.6668, 0.5639], ["Ga", 0.3386, 0.1678, 0.5666], ["Ga", 0.5019, 0.5018, 0.564], ["Ga", 0.6714, 0.836, 0.5655], ["Ga", 0.5024, 0.001, 0.5668], ["Ga", 0.6706, 0.3329, 0.5637], ["Ga", 0.8396, 0.6692, 0.5632], ["Ga", 0.8365, 0.1658, 0.565], ["N", 0.1711, 0.6689, 0.5522], ["N", 0.3385, 0.0026, 0.5528], ["N", 0.1712, 0.1677, 0.5528], ["N", 0.3355, 0.5004, 0.5513], ["N", 0.5037, 0.8359, 0.5524], ["N", 0.5026, 0.3345, 0.5521], ["N", 0.6701, 0.6685, 0.5524], ["N", 0.8375, 0.0006, 0.5519], ["N", 0.6688, 0.164, 0.5521], ["N", 0.8373, 0.5002, 0.5518], ["N", 0.0066, 0.8365, 0.5509], ["N", 0.0028, 0.3318, 0.5519], ["Ga", 0.1672, 0.6672, 0.5128], ["Ga", 0.3344, 0.0006, 0.5132], ["Ga", 0.1676, 0.1669, 0.5132], ["Ga", 0.3332, 0.4998, 0.5123], ["Ga", 0.5007, 0.8344, 0.513], ["Ga", 0.4997, 0.3329, 0.5128], ["Ga", 0.667, 0.6673, 0.5128], ["Ga", 0.8339, 0.0002, 0.5127], ["Ga", 0.6666, 0.1655, 0.5129], ["Ga", 0.834, 0.4998, 0.5125], ["Ga", 0.0015, 0.8343, 0.5122], ["Ga", 0.0003, 0.3328, 0.5127], ["N", 0.0, 0.5, 0.4998], ["N", 0.1667, 0.8333, 0.4998], ["N", 0.0, 0.0, 0.4998], ["N", 0.1667, 0.3333, 0.4998], ["N", 0.3333, 0.6667, 0.4998], ["N", 0.3333, 0.1667, 0.4998], ["N", 0.5, 0.5, 0.4998], ["N", 0.6667, 0.8333, 0.4998], ["N", 0.5, 0.0, 0.4998], ["N", 0.6667, 0.3333, 0.4998], ["N", 0.8333, 0.6667, 0.4998], ["N", 0.8333, 0.1667, 0.4998], ["Ga", 0.0, 0.5, 0.4604], ["Ga", 0.1667, 0.8333, 0.4604], ["Ga", 0.0, 0.0, 0.4604], ["Ga", 0.1667, 0.3333, 0.4604], ["Ga", 0.3333, 0.6667, 0.4604], ["Ga", 0.3333, 0.1667, 0.4604], ["Ga", 0.5, 0.5, 0.4604], ["Ga", 0.6667, 0.8333, 0.4604], ["Ga", 0.5, 0.0, 0.4604], ["Ga", 0.6667, 0.3333, 0.4604], ["Ga", 0.8333, 0.6667, 0.4604], ["Ga", 0.8333, 0.1667, 0.4604], ["N", 0.1667, 0.6667, 0.4475], ["N", 0.3333, 1.0, 0.4475], ["N", 0.1667, 0.1667, 0.4475], ["N", 0.3333, 0.5, 0.4475], ["N", 0.5, 0.8333, 0.4475], ["N", 0.5, 0.3333, 0.4475], ["N", 0.6667, 0.6667, 0.4475], ["N", 0.8333, 1.0, 0.4475], ["N", 0.6667, 0.1667, 0.4475], ["N", 0.8333, 0.5, 0.4475], ["N", 0.0, 0.8333, 0.4475], ["N", 1.0, 0.3333, 0.4475], ["Ga", 0.1667, 0.6667, 0.4081], ["Ga", 0.3333, 1.0, 0.4081], ["Ga", 0.1667, 0.1667, 0.4081], ["Ga", 0.3333, 0.5, 0.4081], ["Ga", 0.5, 0.8333, 0.4081], ["Ga", 0.5, 0.3333, 0.4081], ["Ga", 0.6667, 0.6667, 0.4081], ["Ga", 0.8333, 1.0, 0.4081], ["Ga", 0.6667, 0.1667, 0.4081], ["Ga", 0.8333, 0.5, 0.4081], ["Ga", 0.0, 0.8333, 0.4081], ["Ga", 1.0, 0.3333, 0.4081], ["N", 0.0, 0.5, 0.3952], ["N", 0.1667, 0.8333, 0.3952], ["N", 0.0, 0.0, 0.3952], ["N", 0.1667, 0.3333, 0.3952], ["N", 0.3333, 0.6667, 0.3952], ["N", 0.3333, 0.1667, 0.3952], ["N", 0.5, 0.5, 0.3952], ["N", 0.6667, 0.8333, 0.3952], ["N", 0.5, 0.0, 0.3952], ["N", 0.6667, 0.3333, 0.3952], ["N", 0.8333, 0.6667, 0.3952], ["N", 0.8333, 0.1667, 0.3952], ["Ga", 0.0, 0.5, 0.3558], ["Ga", 0.1667, 0.8333, 0.3558], ["Ga", 0.0, 0.0, 0.3558], ["Ga", 0.1667, 0.3333, 0.3558], ["Ga", 0.3333, 0.6667, 0.3558], ["Ga", 0.3333, 0.1667, 0.3558], ["Ga", 0.5, 0.5, 0.3558], ["Ga", 0.6667, 0.8333, 0.3558], ["Ga", 0.5, 0.0, 0.3558], ["Ga", 0.6667, 0.3333, 0.3558], ["Ga", 0.8333, 0.6667, 0.3558], ["Ga", 0.8333, 0.1667, 0.3558], ["N", 0.1667, 0.6667, 0.3429], ["N", 0.3333, 1.0, 0.3429], ["N", 0.1667, 0.1667, 0.3429], ["N", 0.3333, 0.5, 0.3429], ["N", 0.5, 0.8333, 0.3429], ["N", 0.5, 0.3333, 0.3429], ["N", 0.6667, 0.6667, 0.3429], ["N", 0.8333, 1.0, 0.3429], ["N", 0.6667, 0.1667, 0.3429], ["N", 0.8333, 0.5, 0.3429], ["N", 0.0, 0.8333, 0.3429], ["N", 1.0, 0.3333, 0.3429], ["H", 0.3333, 1.0, 0.3224], ["H", 0.1667, 0.1667, 0.3224], ["H", 0.3333, 0.5, 0.3224], ["H", 0.5, 0.8333, 0.3224], ["H", 0.6667, 0.6667, 0.3224], ["H", 0.6667, 0.1667, 0.3224], ["H", 0.8333, 0.5, 0.3224], ["H", 0.0, 0.8333, 0.3224], ["H", 1.0, 0.3333, 0.3224], ["Ga", 0.0003, 0.4984, 0.9994], ["Ga", 0.1712, 0.837, 0.9998], ["Ga", 0.0028, 0.0029, 0.0006], ["Ga", 0.1676, 0.3332, 0.9986], ["Ga", 0.337, 0.6661, 0.0071], ["Ga", 0.3365, 0.1658, 0.9984], ["Ga", 0.5043, 0.5007, 0.9975], ["Ga", 0.6712, 0.8328, 0.9984], ["Ga", 0.5008, 0.0012, 0.9991], ["Ga", 0.6682, 0.3325, 0.0008], ["Ga", 0.8362, 0.6694, 0.0005], ["Ga", 0.8366, 0.1655, 0.9997], ["N", 0.1682, 0.6669, 0.0124], ["N", 0.3357, 0.0001, 0.0131], ["N", 0.1712, 0.1697, 0.0125], ["N", 0.3346, 0.4979, 0.0128], ["N", 0.5032, 0.8349, 0.0124], ["N", 0.501, 0.333, 0.0123], ["N", 0.6682, 0.6667, 0.0127], ["N", 0.8354, 0.0006, 0.0133], ["N", 0.6692, 0.1646, 0.0129], ["N", 0.8366, 0.5013, 0.0132], ["N", 0.0049, 0.8358, 0.0131], ["N", 0.0019, 0.3339, 0.0125], ["Ga", 0.165, 0.6667, 0.0528], ["Ga", 0.3338, 0.0006, 0.052], ["Ga", 0.1676, 0.167, 0.0517], ["Ga", 0.3336, 0.4972, 0.0526], ["Ga", 0.5029, 0.836, 0.0526], ["Ga", 0.4998, 0.3331, 0.0516], ["Ga", 0.6666, 0.6665, 0.0517], ["Ga", 0.8338, 0.0004, 0.0522], ["Ga", 0.6674, 0.1665, 0.052], ["Ga", 0.8336, 0.5002, 0.0522], ["Ga", 0.0005, 0.8338, 0.0522], ["Ga", 0.0002, 0.3331, 0.0519], ["N", 0.0, 0.5, 0.0652], ["N", 0.1667, 0.8333, 0.0652], ["N", 0.0, 0.0, 0.0652], ["N", 0.1667, 0.3333, 0.0652], ["N", 0.3333, 0.6667, 0.0652], ["N", 0.3333, 0.1667, 0.0652], ["N", 0.5, 0.5, 0.0652], ["N", 0.6667, 0.8333, 0.0652], ["N", 0.5, 0.0, 0.0652], ["N", 0.6667, 0.3333, 0.0652], ["N", 0.8333, 0.6667, 0.0652], ["N", 0.8333, 0.1667, 0.0652], ["Ga", 0.0, 0.5, 0.1046], ["Ga", 0.1667, 0.8333, 0.1046], ["Ga", 0.0, 0.0, 0.1046], ["Ga", 0.1667, 0.3333, 0.1046], ["Ga", 0.3333, 0.6667, 0.1046], ["Ga", 0.3333, 0.1667, 0.1046], ["Ga", 0.5, 0.5, 0.1046], ["Ga", 0.6667, 0.8333, 0.1046], ["Ga", 0.5, 0.0, 0.1046], ["Ga", 0.6667, 0.3333, 0.1046], ["Ga", 0.8333, 0.6667, 0.1046], ["Ga", 0.8333, 0.1667, 0.1046], ["N", 0.1667, 0.6667, 0.1175], ["N", 0.3333, 1.0, 0.1175], ["N", 0.1667, 0.1667, 0.1175], ["N", 0.3333, 0.5, 0.1175], ["N", 0.5, 0.8333, 0.1175], ["N", 0.5, 0.3333, 0.1175], ["N", 0.6667, 0.6667, 0.1175], ["N", 0.8333, 1.0, 0.1175], ["N", 0.6667, 0.1667, 0.1175], ["N", 0.8333, 0.5, 0.1175], ["N", 0.0, 0.8333, 0.1175], ["N", 1.0, 0.3333, 0.1175], ["Ga", 0.1667, 0.6667, 0.1569], ["Ga", 0.3333, 1.0, 0.1569], ["Ga", 0.1667, 0.1667, 0.1569], ["Ga", 0.3333, 0.5, 0.1569], ["Ga", 0.5, 0.8333, 0.1569], ["Ga", 0.5, 0.3333, 0.1569], ["Ga", 0.6667, 0.6667, 0.1569], ["Ga", 0.8333, 1.0, 0.1569], ["Ga", 0.6667, 0.1667, 0.1569], ["Ga", 0.8333, 0.5, 0.1569], ["Ga", 0.0, 0.8333, 0.1569], ["Ga", 1.0, 0.3333, 0.1569], ["N", 0.0, 0.5, 0.1698], ["N", 0.1667, 0.8333, 0.1698], ["N", 0.0, 0.0, 0.1698], ["N", 0.1667, 0.3333, 0.1698], ["N", 0.3333, 0.6667, 0.1698], ["N", 0.3333, 0.1667, 0.1698], ["N", 0.5, 0.5, 0.1698], ["N", 0.6667, 0.8333, 0.1698], ["N", 0.5, 0.0, 0.1698], ["N", 0.6667, 0.3333, 0.1698], ["N", 0.8333, 0.6667, 0.1698], ["N", 0.8333, 0.1667, 0.1698], ["Ga", 0.0, 0.5, 0.2092], ["Ga", 0.1667, 0.8333, 0.2092], ["Ga", 0.0, 0.0, 0.2092], ["Ga", 0.1667, 0.3333, 0.2092], ["Ga", 0.3333, 0.6667, 0.2092], ["Ga", 0.3333, 0.1667, 0.2092], ["Ga", 0.5, 0.5, 0.2092], ["Ga", 0.6667, 0.8333, 0.2092], ["Ga", 0.5, 0.0, 0.2092], ["Ga", 0.6667, 0.3333, 0.2092], ["Ga", 0.8333, 0.6667, 0.2092], ["Ga", 0.8333, 0.1667, 0.2092], ["N", 0.1667, 0.6667, 0.2221], ["N", 0.3333, 1.0, 0.2221], ["N", 0.1667, 0.1667, 0.2221], ["N", 0.3333, 0.5, 0.2221], ["N", 0.5, 0.8333, 0.2221], ["N", 0.5, 0.3333, 0.2221], ["N", 0.6667, 0.6667, 0.2221], ["N", 0.8333, 1.0, 0.2221], ["N", 0.6667, 0.1667, 0.2221], ["N", 0.8333, 0.5, 0.2221], ["N", 0.0, 0.8333, 0.2221], ["N", 1.0, 0.3333, 0.2221], ["H", 0.3333, 1.0, 0.2426], ["H", 0.1667, 0.1667, 0.2426], ["H", 0.3333, 0.5, 0.2426], ["H", 0.5, 0.8333, 0.2426], ["H", 0.6667, 0.6667, 0.2426], ["H", 0.6667, 0.1667, 0.2426], ["H", 0.8333, 0.5, 0.2426], ["H", 0.0, 0.8333, 0.2426], ["H", 1.0, 0.3333, 0.2426], ["Sc", 0.5895, 0.7646, 0.7284], ["O", 0.1686, 0.0097, 0.9165], ["O", 0.3224, 0.8237, 0.9176], ["O", 0.502, 0.9988, 0.6051], ["Sc", 0.8396, 0.9986, 0.6272], ["Sc", 0.1967, 0.0054, 0.7055], ["O", 0.8756, 0.5167, 0.8728], ["O", 0.3219, 0.1416, 0.9618], ["Sc", 0.3867, 0.741, 0.8885], ["O", 0.1841, 0.3405, 0.6027], ["O", 0.6849, 0.853, 0.9627], ["O", 0.1223, 0.5006, 0.9131], ["O", 0.4941, 0.6534, 0.6474], ["O", 0.7218, 0.8287, 0.6947], ["Nb", 0.9519, 0.1744, 0.7757], ["O", 0.6944, 0.5094, 0.911], ["O", 0.0308, 0.4954, 0.6008], ["O", 0.8755, 0.0624, 0.8065], ["O", 0.1771, 0.8368, 0.6028], ["Sc", 0.8293, 0.9818, 0.9401], ["O", 0.8669, 0.2587, 0.7578], ["O", 0.852, 0.0382, 0.86], ["O", 0.6658, 0.9971, 0.6487], ["O", 0.6983, 0.201, 0.8653], ["O", 0.1967, 0.6514, 0.8662], ["O", 0.2815, 0.4824, 0.6952], ["O", 0.3377, 0.811, 0.6462], ["Nb", 0.9902, 0.8134, 0.6264], ["O", 0.6609, 0.3172, 0.6003], ["Nb", 0.3888, 0.4229, 0.7115], ["Sc", 0.0192, 0.2155, 0.8353], ["O", 0.9349, 0.8279, 0.8641], ["O", 0.6921, 0.4999, 0.6466], ["O", 0.5361, 0.1629, 0.9146], ["Sc", 0.6836, 0.3277, 0.8931], ["O", 0.4676, 0.7947, 0.7013], ["O", 0.0024, 0.9924, 0.6022], ["Sc", 0.0074, 0.3217, 0.9374], ["O", 0.9975, 0.087, 0.7473], ["O", 0.8299, 0.3409, 0.9184], ["O", 0.0937, 0.3029, 0.7961], ["O", 0.6921, 0.3338, 0.9642], ["O", 0.1944, 0.5134, 0.6441], ["Sc", 0.1712, 0.1619, 0.6249], ["Sc", 0.5015, 0.5079, 0.9232], ["Nb", 0.3537, 0.5013, 0.6285], ["O", 0.9997, 0.9998, 0.9633], ["O", 0.0193, 0.6742, 0.6434], ["Nb", 0.9432, 0.8009, 0.7612], ["O", 0.5412, 0.4633, 0.6904], ["O", 0.0951, 0.0984, 0.847], ["O", 0.0964, 0.8773, 0.7375], ["O", 0.8626, 0.675, 0.9639], ["O", 0.8794, 0.6985, 0.5989], ["O", 0.4698, 0.6436, 0.9029], ["Sc", 0.9799, 0.635, 0.7158], ["O", 0.8829, 0.8584, 0.9145], ["Sc", 0.9331, 0.9256, 0.8321], ["Sc", 0.6816, 0.1798, 0.6253], ["Sc", 0.3415, 0.9988, 0.6356], ["O", 0.8612, 0.1299, 0.6972], ["Sc", 0.3563, 0.0163, 0.9347], ["O", 0.4719, 0.5531, 0.7386], ["O", 0.5227, 0.1944, 0.646], ["O", 0.9028, 0.6232, 0.7552], ["O", 0.6244, 0.1669, 0.7016], ["O", 0.9637, 0.8503, 0.7972], ["O", 0.8545, 0.6496, 0.6888], ["O", 0.8391, 0.1675, 0.6028], ["O", 0.6769, 0.8599, 0.6021], ["Sc", 0.625, 0.9844, 0.6909], ["Sc", 0.1756, 0.6657, 0.6204], ["O", 0.8459, 0.3283, 0.6459], ["Sc", 0.815, 0.2588, 0.7186], ["Nb", 0.878, 0.9881, 0.7147], ["Sc", 0.1599, 0.6743, 0.9369], ["O", 0.4995, 0.0179, 0.9623], ["O", 0.0105, 0.5034, 0.9617], ["Sc", 0.0076, 0.3335, 0.6262], ["O", 0.1532, 0.9841, 0.6421], ["O", 0.7988, 0.8146, 0.7435], ["Sc", 0.4921, 0.2194, 0.6858], ["O", 0.0208, 0.994, 0.6948], ["O", 0.9986, 0.6754, 0.9186], ["Sc", 0.8275, 0.5025, 0.9441], ["O", 0.1787, 0.8332, 0.9619], ["O", 0.0241, 0.3576, 0.8595], ["O", 0.342, 0.0275, 0.68], ["O", 0.0101, 0.1662, 0.6419], ["Sc", 0.2908, 0.6724, 0.6815], ["O", 0.494, 0.5049, 0.9621], ["O", 0.1619, 0.7091, 0.6998], ["Sc", 0.8597, 0.5006, 0.6625], ["Sc", 0.2126, 0.2043, 0.9378], ["Sc", 0.0164, 0.8513, 0.9432], ["Sc", 0.7015, 0.6573, 0.6701], ["Sc", 0.0319, 0.0193, 0.8896], ["O", 0.3514, 0.6628, 0.6018], ["Sc", 0.6692, 0.162, 0.9426], ["O", 0.8977, 0.4398, 0.7014], ["O", 0.33, 0.2203, 0.7121], ["O", 0.1562, 0.3288, 0.9615], ["Sc", 0.5151, 0.8354, 0.625], ["O", 0.6873, 0.9714, 0.7315], ["O", 0.8446, 0.1666, 0.9615], ["Nb", 0.7, 0.0436, 0.8763], ["O", 0.7128, 0.0358, 0.9138], ["O", 0.3445, 0.17, 0.6041], ["O", 0.8465, 0.8257, 0.6446], ["O", 0.4842, 0.4931, 0.6014], ["Nb", 0.0401, 0.5047, 0.8791], ["O", 0.0197, 0.161, 0.9163], ["O", 0.3491, 0.3271, 0.9132], ["Sc", 0.8611, 0.6794, 0.8918], ["O", 0.3471, 0.3441, 0.6444], ["O", 0.538, 0.892, 0.8656], ["Sc", 0.5343, 0.3567, 0.6226]]}, "structure_after_r2scan": {"lattice_angstrom": [[9.567, 5.524, 0.0], [-9.567, 5.524, 0.0], [0.0, 0.0, 49.658]], "sites_fractional": [["Ga", 0.0005, 0.498, 0.5647], ["Ga", 0.1674, 0.8351, 0.565], ["Ga", 0.999, 0.9976, 0.5645], ["Ga", 0.1678, 0.3343, 0.5651], ["Ga", 0.3349, 0.6658, 0.5641], ["Ga", 0.3351, 0.1664, 0.5668], ["Ga", 0.4991, 0.5008, 0.5642], ["Ga", 0.6678, 0.835, 0.5656], ["Ga", 0.4988, 0.9998, 0.5669], ["Ga", 0.6674, 0.3321, 0.5641], ["Ga", 0.8361, 0.6679, 0.5632], ["Ga", 0.8331, 0.1651, 0.5652], ["N", 0.1681, 0.6679, 0.5523], ["N", 0.335, 0.0013, 0.5528], ["N", 0.1681, 0.1666, 0.553], ["N", 0.3327, 0.4995, 0.5516], ["N", 0.5003, 0.8347, 0.5526], ["N", 0.4996, 0.3335, 0.5523], ["N", 0.6668, 0.6676, 0.5524], ["N", 0.8342, 1.0, 0.552], ["N", 0.6658, 0.1635, 0.5524], ["N", 0.8344, 0.4991, 0.5519], ["N", 0.0034, 0.8354, 0.5511], ["N", 1.0, 0.3307, 0.552], ["Ga", 0.1669, 0.6671, 0.5129], ["Ga", 0.334, 0.0005, 0.5133], ["Ga", 0.1673, 0.1667, 0.5133], ["Ga", 0.3329, 0.4998, 0.5125], ["Ga", 0.5003, 0.8343, 0.5131], ["Ga", 0.4994, 0.3329, 0.513], ["Ga", 0.6665, 0.6672, 0.5128], ["Ga", 0.8335, 0.0002, 0.5129], ["Ga", 0.6663, 0.1655, 0.513], ["Ga", 0.8336, 0.4997, 0.5126], ["Ga", 0.0012, 0.8342, 0.5123], ["Ga", 1.0, 0.3326, 0.5128], ["N", 0.0, 0.5, 0.4998], ["N", 0.1667, 0.8333, 0.4998], ["N", 0.0, 0.0, 0.4998], ["N", 0.1667, 0.3333, 0.4998], ["N", 0.3333, 0.6667, 0.4998], ["N", 0.3333, 0.1667, 0.4998], ["N", 0.5, 0.5, 0.4998], ["N", 0.6667, 0.8333, 0.4998], ["N", 0.5, 0.0, 0.4998], ["N", 0.6667, 0.3333, 0.4998], ["N", 0.8333, 0.6667, 0.4998], ["N", 0.8333, 0.1667, 0.4998], ["Ga", 0.0, 0.5, 0.4604], ["Ga", 0.1667, 0.8333, 0.4604], ["Ga", 0.0, 0.0, 0.4604], ["Ga", 0.1667, 0.3333, 0.4604], ["Ga", 0.3333, 0.6667, 0.4604], ["Ga", 0.3333, 0.1667, 0.4604], ["Ga", 0.5, 0.5, 0.4604], ["Ga", 0.6667, 0.8333, 0.4604], ["Ga", 0.5, 0.0, 0.4604], ["Ga", 0.6667, 0.3333, 0.4604], ["Ga", 0.8333, 0.6667, 0.4604], ["Ga", 0.8333, 0.1667, 0.4604], ["N", 0.1667, 0.6667, 0.4475], ["N", 0.3333, 1.0, 0.4475], ["N", 0.1667, 0.1667, 0.4475], ["N", 0.3333, 0.5, 0.4475], ["N", 0.5, 0.8333, 0.4475], ["N", 0.5, 0.3333, 0.4475], ["N", 0.6667, 0.6667, 0.4475], ["N", 0.8333, 1.0, 0.4475], ["N", 0.6667, 0.1667, 0.4475], ["N", 0.8333, 0.5, 0.4475], ["N", 0.0, 0.8333, 0.4475], ["N", 1.0, 0.3333, 0.4475], ["Ga", 0.1667, 0.6667, 0.4081], ["Ga", 0.3333, 1.0, 0.4081], ["Ga", 0.1667, 0.1667, 0.4081], ["Ga", 0.3333, 0.5, 0.4081], ["Ga", 0.5, 0.8333, 0.4081], ["Ga", 0.5, 0.3333, 0.4081], ["Ga", 0.6667, 0.6667, 0.4081], ["Ga", 0.8333, 1.0, 0.4081], ["Ga", 0.6667, 0.1667, 0.4081], ["Ga", 0.8333, 0.5, 0.4081], ["Ga", 0.0, 0.8333, 0.4081], ["Ga", 1.0, 0.3333, 0.4081], ["N", 0.0, 0.5, 0.3952], ["N", 0.1667, 0.8333, 0.3952], ["N", 0.0, 0.0, 0.3952], ["N", 0.1667, 0.3333, 0.3952], ["N", 0.3333, 0.6667, 0.3952], ["N", 0.3333, 0.1667, 0.3952], ["N", 0.5, 0.5, 0.3952], ["N", 0.6667, 0.8333, 0.3952], ["N", 0.5, 0.0, 0.3952], ["N", 0.6667, 0.3333, 0.3952], ["N", 0.8333, 0.6667, 0.3952], ["N", 0.8333, 0.1667, 0.3952], ["Ga", 0.0, 0.5, 0.3558], ["Ga", 0.1667, 0.8333, 0.3558], ["Ga", 0.0, 0.0, 0.3558], ["Ga", 0.1667, 0.3333, 0.3558], ["Ga", 0.3333, 0.6667, 0.3558], ["Ga", 0.3333, 0.1667, 0.3558], ["Ga", 0.5, 0.5, 0.3558], ["Ga", 0.6667, 0.8333, 0.3558], ["Ga", 0.5, 0.0, 0.3558], ["Ga", 0.6667, 0.3333, 0.3558], ["Ga", 0.8333, 0.6667, 0.3558], ["Ga", 0.8333, 0.1667, 0.3558], ["N", 0.1667, 0.6667, 0.3429], ["N", 0.3333, 1.0, 0.3429], ["N", 0.1667, 0.1667, 0.3429], ["N", 0.3333, 0.5, 0.3429], ["N", 0.5, 0.8333, 0.3429], ["N", 0.5, 0.3333, 0.3429], ["N", 0.6667, 0.6667, 0.3429], ["N", 0.8333, 1.0, 0.3429], ["N", 0.6667, 0.1667, 0.3429], ["N", 0.8333, 0.5, 0.3429], ["N", 0.0, 0.8333, 0.3429], ["N", 1.0, 0.3333, 0.3429], ["H", 0.3333, 1.0, 0.3224], ["H", 0.1667, 0.1667, 0.3224], ["H", 0.3333, 0.5, 0.3224], ["H", 0.5, 0.8333, 0.3224], ["H", 0.6667, 0.6667, 0.3224], ["H", 0.6667, 0.1667, 0.3224], ["H", 0.8333, 0.5, 0.3224], ["H", 0.0, 0.8333, 0.3224], ["H", 1.0, 0.3333, 0.3224], ["Ga", 0.996, 0.4973, 0.9994], ["Ga", 0.1674, 0.8369, 0.9998], ["Ga", 0.9992, 0.0025, 0.0004], ["Ga", 0.164, 0.3327, 0.9987], ["Ga", 0.3347, 0.666, 0.0068], ["Ga", 0.3326, 0.165, 0.9985], ["Ga", 0.5008, 0.5005, 0.9978], ["Ga", 0.6677, 0.8327, 0.9987], ["Ga", 0.4974, 0.0009, 0.9991], ["Ga", 0.6647, 0.3318, 0.0009], ["Ga", 0.8326, 0.6685, 0.0008], ["Ga", 0.8328, 0.1651, 0.9994], ["N", 0.1653, 0.6664, 0.0121], ["N", 0.3326, 0.9996, 0.0131], ["N", 0.1677, 0.1691, 0.0125], ["N", 0.3313, 0.4973, 0.0128], ["N", 0.5004, 0.8352, 0.0126], ["N", 0.4978, 0.3324, 0.0123], ["N", 0.6651, 0.6665, 0.0128], ["N", 0.8327, 0.0009, 0.0132], ["N", 0.6662, 0.1643, 0.0128], ["N", 0.8333, 0.5006, 0.0132], ["N", 0.0016, 0.8358, 0.0131], ["N", 0.9985, 0.3333, 0.0125], ["Ga", 0.1646, 0.6667, 0.0526], ["Ga", 0.3335, 0.0007, 0.052], ["Ga", 0.1671, 0.1669, 0.0517], ["Ga", 0.3331, 0.4972, 0.0525], ["Ga", 0.5025, 0.8361, 0.0525], ["Ga", 0.4993, 0.333, 0.0516], ["Ga", 0.6662, 0.6665, 0.0518], ["Ga", 0.8335, 0.0005, 0.052], ["Ga", 0.6671, 0.1664, 0.0519], ["Ga", 0.8331, 0.5001, 0.0522], ["Ga", 0.0001, 0.834, 0.0522], ["Ga", 0.9997, 0.3328, 0.0518], ["N", 0.0, 0.5, 0.0652], ["N", 0.1667, 0.8333, 0.0652], ["N", 0.0, 0.0, 0.0652], ["N", 0.1667, 0.3333, 0.0652], ["N", 0.3333, 0.6667, 0.0652], ["N", 0.3333, 0.1667, 0.0652], ["N", 0.5, 0.5, 0.0652], ["N", 0.6667, 0.8333, 0.0652], ["N", 0.5, 0.0, 0.0652], ["N", 0.6667, 0.3333, 0.0652], ["N", 0.8333, 0.6667, 0.0652], ["N", 0.8333, 0.1667, 0.0652], ["Ga", 0.0, 0.5, 0.1046], ["Ga", 0.1667, 0.8333, 0.1046], ["Ga", 0.0, 0.0, 0.1046], ["Ga", 0.1667, 0.3333, 0.1046], ["Ga", 0.3333, 0.6667, 0.1046], ["Ga", 0.3333, 0.1667, 0.1046], ["Ga", 0.5, 0.5, 0.1046], ["Ga", 0.6667, 0.8333, 0.1046], ["Ga", 0.5, 0.0, 0.1046], ["Ga", 0.6667, 0.3333, 0.1046], ["Ga", 0.8333, 0.6667, 0.1046], ["Ga", 0.8333, 0.1667, 0.1046], ["N", 0.1667, 0.6667, 0.1175], ["N", 0.3333, 1.0, 0.1175], ["N", 0.1667, 0.1667, 0.1175], ["N", 0.3333, 0.5, 0.1175], ["N", 0.5, 0.8333, 0.1175], ["N", 0.5, 0.3333, 0.1175], ["N", 0.6667, 0.6667, 0.1175], ["N", 0.8333, 1.0, 0.1175], ["N", 0.6667, 0.1667, 0.1175], ["N", 0.8333, 0.5, 0.1175], ["N", 0.0, 0.8333, 0.1175], ["N", 1.0, 0.3333, 0.1175], ["Ga", 0.1667, 0.6667, 0.1569], ["Ga", 0.3333, 1.0, 0.1569], ["Ga", 0.1667, 0.1667, 0.1569], ["Ga", 0.3333, 0.5, 0.1569], ["Ga", 0.5, 0.8333, 0.1569], ["Ga", 0.5, 0.3333, 0.1569], ["Ga", 0.6667, 0.6667, 0.1569], ["Ga", 0.8333, 1.0, 0.1569], ["Ga", 0.6667, 0.1667, 0.1569], ["Ga", 0.8333, 0.5, 0.1569], ["Ga", 0.0, 0.8333, 0.1569], ["Ga", 1.0, 0.3333, 0.1569], ["N", 0.0, 0.5, 0.1698], ["N", 0.1667, 0.8333, 0.1698], ["N", 0.0, 0.0, 0.1698], ["N", 0.1667, 0.3333, 0.1698], ["N", 0.3333, 0.6667, 0.1698], ["N", 0.3333, 0.1667, 0.1698], ["N", 0.5, 0.5, 0.1698], ["N", 0.6667, 0.8333, 0.1698], ["N", 0.5, 0.0, 0.1698], ["N", 0.6667, 0.3333, 0.1698], ["N", 0.8333, 0.6667, 0.1698], ["N", 0.8333, 0.1667, 0.1698], ["Ga", 0.0, 0.5, 0.2092], ["Ga", 0.1667, 0.8333, 0.2092], ["Ga", 0.0, 0.0, 0.2092], ["Ga", 0.1667, 0.3333, 0.2092], ["Ga", 0.3333, 0.6667, 0.2092], ["Ga", 0.3333, 0.1667, 0.2092], ["Ga", 0.5, 0.5, 0.2092], ["Ga", 0.6667, 0.8333, 0.2092], ["Ga", 0.5, 0.0, 0.2092], ["Ga", 0.6667, 0.3333, 0.2092], ["Ga", 0.8333, 0.6667, 0.2092], ["Ga", 0.8333, 0.1667, 0.2092], ["N", 0.1667, 0.6667, 0.2221], ["N", 0.3333, 1.0, 0.2221], ["N", 0.1667, 0.1667, 0.2221], ["N", 0.3333, 0.5, 0.2221], ["N", 0.5, 0.8333, 0.2221], ["N", 0.5, 0.3333, 0.2221], ["N", 0.6667, 0.6667, 0.2221], ["N", 0.8333, 1.0, 0.2221], ["N", 0.6667, 0.1667, 0.2221], ["N", 0.8333, 0.5, 0.2221], ["N", 0.0, 0.8333, 0.2221], ["N", 1.0, 0.3333, 0.2221], ["H", 0.3333, 1.0, 0.2426], ["H", 0.1667, 0.1667, 0.2426], ["H", 0.3333, 0.5, 0.2426], ["H", 0.5, 0.8333, 0.2426], ["H", 0.6667, 0.6667, 0.2426], ["H", 0.6667, 0.1667, 0.2426], ["H", 0.8333, 0.5, 0.2426], ["H", 0.0, 0.8333, 0.2426], ["H", 1.0, 0.3333, 0.2426], ["Sc", 0.5795, 0.7724, 0.7295], ["O", 0.1561, 0.0048, 0.9166], ["O", 0.3084, 0.8175, 0.9186], ["O", 0.4937, 0.9967, 0.6051], ["Sc", 0.8309, 0.9958, 0.6272], ["Sc", 0.1872, 0.0202, 0.7081], ["O", 0.8496, 0.5123, 0.8727], ["O", 0.3107, 0.137, 0.9622], ["Sc", 0.3593, 0.7269, 0.889], ["O", 0.1773, 0.3389, 0.6029], ["O", 0.6761, 0.8539, 0.9631], ["O", 0.1116, 0.501, 0.9135], ["O", 0.483, 0.6509, 0.6477], ["O", 0.7111, 0.8334, 0.6951], ["Nb", 0.9302, 0.1729, 0.7767], ["O", 0.6781, 0.507, 0.9119], ["O", 0.0246, 0.4937, 0.6009], ["O", 0.8494, 0.0549, 0.8062], ["O", 0.1668, 0.8321, 0.6028], ["Sc", 0.8177, 0.981, 0.9398], ["O", 0.8405, 0.2549, 0.76], ["O", 0.8175, 0.0279, 0.8584], ["O", 0.6568, 0.995, 0.6483], ["O", 0.6745, 0.1965, 0.8653], ["O", 0.167, 0.6456, 0.8668], ["O", 0.2745, 0.4791, 0.696], ["O", 0.3289, 0.8109, 0.6467], ["Nb", 0.9801, 0.8096, 0.6262], ["O", 0.6532, 0.3152, 0.6007], ["Nb", 0.3854, 0.4282, 0.7134], ["Sc", 0.9862, 0.2096, 0.8368], ["O", 0.9145, 0.8259, 0.8641], ["O", 0.6803, 0.4946, 0.6482], ["O", 0.5232, 0.1606, 0.9149], ["Sc", 0.6643, 0.3262, 0.8929], ["O", 0.4553, 0.7935, 0.7018], ["O", 0.9935, 0.9906, 0.6022], ["Sc", 0.9993, 0.3211, 0.9374], ["O", 0.9813, 0.0915, 0.7478], ["O", 0.8189, 0.3435, 0.9174], ["O", 0.0659, 0.3001, 0.7985], ["O", 0.6834, 0.3316, 0.9644], ["O", 0.1866, 0.5109, 0.6444], ["Sc", 0.1624, 0.1593, 0.6248], ["Sc", 0.4855, 0.5045, 0.9234], ["Nb", 0.346, 0.4985, 0.6282], ["O", 0.9913, 0.9993, 0.9632], ["O", 0.0067, 0.6696, 0.6434], ["Nb", 0.929, 0.8039, 0.7613], ["O", 0.5347, 0.4666, 0.6917], ["O", 0.0677, 0.0967, 0.8481], ["O", 0.0835, 0.8741, 0.7376], ["O", 0.8537, 0.6727, 0.9642], ["O", 0.8662, 0.6942, 0.5991], ["O", 0.4528, 0.6369, 0.9023], ["Sc", 0.9624, 0.6274, 0.7172], ["O", 0.8706, 0.856, 0.9149], ["Sc", 0.9099, 0.9228, 0.8324], ["Sc", 0.6735, 0.1775, 0.6257], ["Sc", 0.3311, 0.9969, 0.6358], ["O", 0.8456, 0.1341, 0.6972], ["Sc", 0.3446, 0.0109, 0.9351], ["O", 0.4667, 0.5624, 0.7399], ["O", 0.5125, 0.1895, 0.6465], ["O", 0.8806, 0.624, 0.7559], ["O", 0.5994, 0.155, 0.7018], ["O", 0.9464, 0.8515, 0.7973], ["O", 0.8478, 0.6536, 0.6893], ["O", 0.832, 0.1666, 0.603], ["O", 0.6682, 0.8577, 0.6021], ["Sc", 0.61, 0.9807, 0.6901], ["Sc", 0.1653, 0.663, 0.6211], ["O", 0.8381, 0.3277, 0.6463], ["Sc", 0.7838, 0.2455, 0.7208], ["Nb", 0.8672, 0.9955, 0.7146], ["Sc", 0.1437, 0.6697, 0.9374], ["O", 0.492, 0.0171, 0.9624], ["O", 0.9987, 0.4995, 0.9618], ["Sc", 0.9992, 0.332, 0.6266], ["O", 0.1421, 0.9799, 0.6415], ["O", 0.787, 0.8222, 0.7436], ["Sc", 0.48, 0.2213, 0.6859], ["O", 0.0143, 0.0077, 0.6953], ["O", 0.9822, 0.6696, 0.918], ["Sc", 0.8126, 0.4999, 0.9438], ["O", 0.1668, 0.8315, 0.9621], ["O", 0.9943, 0.3489, 0.8621], ["O", 0.3212, 0.0331, 0.6809], ["O", 0.0018, 0.1639, 0.642], ["Sc", 0.2803, 0.6624, 0.6813], ["O", 0.488, 0.505, 0.9624], ["O", 0.1339, 0.671, 0.6991], ["Sc", 0.8485, 0.4967, 0.6641], ["Sc", 0.1996, 0.198, 0.9383], ["Sc", 0.0034, 0.8479, 0.9433], ["Sc", 0.6946, 0.6588, 0.6708], ["Sc", 0.0202, 0.0163, 0.89], ["O", 0.3425, 0.6607, 0.602], ["Sc", 0.6594, 0.1613, 0.9423], ["O", 0.8579, 0.4279, 0.704], ["O", 0.3269, 0.2279, 0.7153], ["O", 0.1467, 0.3261, 0.9617], ["Sc", 0.5052, 0.8332, 0.6248], ["O", 0.6754, 0.9804, 0.7314], ["O", 0.8357, 0.1669, 0.9613], ["Nb", 0.6716, 0.0366, 0.8762], ["O", 0.7006, 0.0349, 0.9135], ["O", 0.3368, 0.1669, 0.6043], ["O", 0.838, 0.8235, 0.6449], ["O", 0.4783, 0.491, 0.6016], ["Nb", 0.013, 0.5002, 0.8808], ["O", 0.0073, 0.1566, 0.9165], ["O", 0.3367, 0.3215, 0.9138], ["Sc", 0.8416, 0.6764, 0.8919], ["O", 0.3393, 0.3419, 0.6445], ["O", 0.5057, 0.8858, 0.8669], ["Sc", 0.5267, 0.3541, 0.623]]}, "definitions": "The barrier for holes is the channel's valence edge less the insulator's, and that for electrons is the insulator's conduction edge less the channel's. By our own rule, the glass's valence edge passes over one filled level for every 20 anions, which in oxides usually puts it 0.2 to 0.7 eV under the highest, and with nitrogen can put it further. Its conduction edge passes over up to as many empty levels that are spread over fewer than ten atoms.", "run_times": ["r²SCAN and HSE06 on the channel's crystal (4 atoms): 11 s on 16 vCPUs (Intel Xeon).", "melt, quench and vibrations of the glass with PET-MAD, 6 runs (108 atoms): 2,754 to 2,903 s each on 4 vCPUs (AMD EPYC).", "r²SCAN relaxation of the glass in the DFT code, 6 runs (108 atoms): 147 to 1,071 s each on 16 vCPUs (AMD EPYC, Intel Xeon).", "levels of the glass in the DFT code, once with HSE06 and twice with dielectric-dependent PBE0, 6 runs (108 atoms): 247 to 573 s each on 16 vCPUs (AMD EPYC, Intel Xeon).", "melt and quench of the insulator on the channel with PET-MAD, 10 runs (285 atoms): 665 to 1,555 s each on 16 vCPUs (AMD EPYC, Intel Xeon).", "r²SCAN relaxation of the stack in the DFT code, 10 runs (375 atoms): 385 to 1,239 s each on 16 vCPUs (AMD EPYC, Intel Xeon)."]}